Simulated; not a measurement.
{"formula": "CaCo4Ge6", "space_group": "I-42m", "property": "phonon-limited electrical resistivity", "method": {"name": "An attempt at harmonic phonons and their coupling to the electrons by linear response in r²SCAN, without spin–orbit coupling", "program": "dft", "known_error": "In our tests, several metals that have been made had an imaginary phonon in PBEsol, and of the 48 that didn't, three had one in r²SCAN."}, "notes": ["The remaining notes are on the crystal's structure and ground state.", "r²SCAN puts the magnetic metals Cr, Fe and Co too low in energy beside many of their compounds, so one that has been made can seem unstable, most of all where that element is among its competing phases."], "values": {"resistivity_300K_microohm_cm": null}, "structure": {"cell": {"a": 6.226, "c": 8.524}, "sites": [["Ca", "2a", 0, 0, 0], ["Co", "8i", 0.1709, 0.1709, 0.4153], ["Ge", "4c", 0, 0.5, 0], ["Ge", "8i", 0.1783, 0.1783, 0.6987]], "relaxed_in": "r²SCAN", "starting_structure": "a calculated one from the Open Quantum Materials Database"}, "ground_state": {"method": "r²SCAN", "program": "dft", "energy_above_hull_meV_per_atom": 4, "magnetic_order": "none"}, "notes_on_the_results": {"notes": ["No value is given. In r²SCAN it has an imaginary harmonic phonon, of 4.0i meV at q = (0, 0, 1) in the reciprocal axes of the cell that is given. The crystal may distort, or be held by its atoms' own motion, or the functional may be wrong. A mode this small can also come from too few k-points. In that phonon, Co has 50% of the atoms' mean square displacement and Ge 44%. That displacement is 91% in the plane of a and b. Of the mean square motion between Co and its nearest neighbours (Ge), 6% is along the bonds and the rest across them."]}, "run_times": {"this_property": ["r²SCAN single point, 2 runs (11 atoms): 14 s (75 k-points) and 53 s (8×8×8 k-mesh) on 4 vCPUs (Intel Xeon).", "r²SCAN relaxation (11 atoms, 6×6×6 k-mesh, 2 steps): 5 s on 16 vCPUs (AMD EPYC).", "r²SCAN DFPT electron–phonon coupling with its ground state, Boltzmann resistivity and Eliashberg equations, stopped early after an imaginary phonon (11 atoms, 6×6×6 k-mesh, 2×2×2 q-mesh): 3.7 min on 60 vCPUs (Intel Xeon).", "Together these used 3.8 vCPU-hours."]}}